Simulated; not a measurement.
{"formula": "Pd6AuBi", "space_group": "P4/mmm", "property": "electric field gradients and quadrupole couplings", "method": {"name": "r²SCAN", "program": "our DFT code", "known_error": "These runs use's own PAW data, which differ from the ground state's."}, "notes": ["Spin–orbit coupling is left out, which can move the gradients at and beside Au and Bi. In our tests it moved some heavy elements' by next to nothing, and Bi's in Bi₂Se₃ by over half."], "caution": "Some of these results are doubtful; see the notes after them.", "values": {"sites": {"Pd1": {"Vzz_1e21_V_per_m2": 6.78, "asymmetry": 0.37, "isotope": "105Pd", "quadrupole_coupling_size_MHz": 108, "highest_NQR_line_MHz": 31.7}, "Pd2": {"Vzz_1e21_V_per_m2": -2.88, "asymmetry": 0.56, "isotope": "105Pd", "quadrupole_coupling_size_MHz": 45.9, "highest_NQR_line_MHz": 13.1}, "Au": {"Vzz_1e21_V_per_m2": -2.0, "asymmetry": 0.0, "isotope": "197Au", "quadrupole_coupling_size_MHz": 26.4, "highest_NQR_line_MHz": 13.2}, "Bi": {"Vzz_1e21_V_per_m2": -0.23, "asymmetry": 0.0, "Vzz_axis": "along c", "isotope": "209Bi", "quadrupole_coupling_size_MHz": 2.36, "highest_NQR_line_MHz": 0.393}}}, "structure": {"cell": {"a": 5.644, "c": 4.101}, "sites": [["Pd", "2e", 0, 0.5, 0.5], ["Pd", "4j", 0.2468, 0.2468, 0], ["Au", "1b", 0, 0, 0.5], ["Bi", "1d", 0.5, 0.5, 0.5]], "relaxed_in": "r²SCAN", "starting_structure": "a calculated one from the Alexandria database"}, "ground_state": {"method": "r²SCAN", "program": "our DFT code", "energy_above_hull_meV_per_atom": 10, "magnetic_order": "none"}, "notes_on_the_results": {"notes": ["The gradients are for atoms at rest. Vzz is the tensor's principal value of largest size. A coupling is the size of eQVzz/h, for the isotope's tabulated quadrupole moment Q (Stone, IAEA, INDC(NDS)-0833, 2021, and for Bi arXiv:2503.19488). A site's number counts its element's sites in the structure's order.", "At Bi, a coarser mesh of k-points changes the gradient by 6%.", "By Löwdin's projections in our DFT code, Bi's p orbital along the axis of Vzz holds 0.99 electrons, and the two across it 0.99 each on average. These counts move charge from anions to cations, so they compare only between sites with like neighbours, and to about 0.03 electron. In our tests an imbalance of under 0.2 electron followed the gradient poorly.", "The gradient at Pd1 and Pd2 is what is left of large parts that cancel. In our repeats of gradients over 0.3 × 10²¹ V/m² that passed our other checks, our DFT code's and VASP's sizes differed by over a quarter at 3 of 36 sites of Pd.", "The gradient at Au is less sure than the known error says. Those of linear gold(I) were 11 to 38% too small, and those of square-planar gold(III) up to 1.9 mm/s off, most of all where the measured one is near zero.", "At Pd1, Pd2 and Au, a coarser mesh of k-points may change the gradient by up to a quarter, or by 0.04 × 10²¹ V/m² where it is small.", "The remaining notes are on the crystal's structure and ground state.", "The crystal lies 10 meV per atom above another structure of this formula, one from our own calculations in space group Fm-3m."]}, "run_times": {"this_property": ["Our DFT code, r²SCAN single point with electric field gradients (8 atoms, 3,146 k-points): 73 s on 4 vCPUs (Intel Xeon).", "Our DFT code, r²SCAN single point with electric field gradients on a coarser k-mesh as a check (8 atoms, 1,408 k-points): 1.7 min on 4 vCPUs (Intel Xeon).", "Our DFT code, r²SCAN single point (8 atoms, 686 k-points): 25 s on 4 vCPUs (AMD EPYC).", "Together these used 13 vCPU-minutes."]}}